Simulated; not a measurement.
{"formula": "Sb3As", "space_group": "R-3m", "property": "relaxed structure and formation energy", "method": {"name": "r²SCAN+rVV10", "program": "dft"}, "notes": ["A learned potential took the relaxation's first steps, and DFT finished it. No distortion of lower symmetry was looked for, except any that an order of spins or orbitals brings, so the crystal may be unstable against one.", "The values with spin–orbit coupling rest on a further run, with no atom moved. All the others leave it out.", "The hull is built from a list of measured and predicted phases of these elements, in the same method. Most of those were relaxed by a learned potential and then loosely by DFT, which in a few left the potential's cell as it was.", "The states at the Fermi level are averaged over about 0.1 eV.", "A label such as Sb1 counts that element's sites, in the structure's order.", "The formation energy is relative to rhombohedral Sb and grey As."], "structure": {"cell": {"a": 4.218, "c": 20.612}, "sites": [["Sb", "3a", 0, 0, 0], ["Sb", "6c", 0, 0, 0.2449], ["As", "3b", 0, 0, 0.5]], "relaxed_in": "r²SCAN+rVV10", "before_relaxation": {"source": "a calculated one from the Alexandria database", "space_group": "R-3m", "cell": {"a": 4.311, "c": 20.467}, "sites": [["Sb", "3a", 0, 0, 0], ["Sb", "6c", 0, 0, 0.2443], ["As", "3b", 0, 0, 0.5]]}}, "values": {"formation_energy_eV_per_atom": 0.068, "energy_above_hull_meV_per_atom": 73, "cohesive_energy_eV_per_atom": 2.79, "band_gap_eV": 0.0, "states_at_fermi_level_per_eV_per_atom": 0.35, "unenhanced_sommerfeld_coefficient_mJ_per_K2_per_mol_of_atoms": 0.82, "density_g_per_cm3": 6.91, "volume_Å3_per_atom": 26.46, "magnetic_order": "none", "formation_energy_with_spin_orbit_eV_per_atom": 0.069, "band_gap_with_spin_orbit_eV": 0.0, "states_at_fermi_level_with_spin_orbit_per_eV_per_atom": 0.34, "dimensions_of_bonding": 3, "is_polar": false, "nearest_neighbours_Å": {"Sb–As": 2.92, "Sb–Sb": 3.04}, "neighbours": {"Sb1": "6 Sb at 3.04 Å [octahedron]", "Sb2": "3 As at 2.92 Å and 3 Sb at 3.04 Å", "As": "6 Sb at 2.92 Å [AsSb₆ octahedron]"}, "lowest_mixture_of_other_formulas": [{"formula": "SbAs", "space_group": "R3m", "share_of_atoms": 0.5, "formation_energy_eV_per_atom": -0.011, "structure_is_from": "the Materials Project"}, {"formula": "Sb", "share_of_atoms": 0.5}], "energy_above_that_mixture_meV_per_atom": 73}, "notes_on_the_results": {"notes": ["Through its 3 As, Sb2 shares edges with 3 Sb, and corners with 9 Sb (Sb–As–Sb 92 to 180°).", "Another structure of this formula, one from Alexandria in space group Pmm2, lies 38 meV per atom below the crystal. That structure has a formation energy of 0.030 eV per atom and 28.3 Å³ per atom, and is listed with 4 atoms in its primitive cell. On its own mesh of k-points, that structure's gap is zero in r²SCAN+rVV10.", "No moments survive from a start with parallel spins."], "on_the_method": {"known_error": "On compounds with a large volume per atom in our tests, it missed measured formation enthalpies by 0.06 eV per atom and volumes by 1.7% on average. Its competing phases and elements may have used any of our builds. Put on one zero, their energies agreed within 0.13 meV per atom in nine of ten, but about one magnetic run in fifty ended in another state."}}, "run_times": {"relaxation_and_ground_state": ["The learned potential PET-MAD, first guess at the structure, which DFT may not use (4 atoms): 9 s on 4 vCPUs (AMD EPYC).", "r²SCAN+rVV10 single point, 3 runs (4 atoms): from 6 s (320 k-points, light settings) to 9 s (320 k-points, spin-polarised, light settings) on 4 vCPUs (Intel Xeon), summing to 23 s.", "r²SCAN+rVV10 relaxation (4 atoms, 392 k-points, 6 steps): 16 s on 4 vCPUs (Intel Xeon).", "r²SCAN+rVV10 relaxation (4 atoms, 2,048 k-points, 7 steps): 13 s on 16 vCPUs (Intel Xeon).", "r²SCAN+rVV10 single point with band energies (4 atoms, 500 k-points, bands at 213 k-points): 16 s on 4 vCPUs (Intel Xeon).", "r²SCAN+rVV10 single point with density of states (4 atoms, 1,372 k-points): 16 s on 4 vCPUs (Intel Xeon).", "r²SCAN+rVV10+SOC single point with density of states (4 atoms, 1,372 k-points): 14 s on 16 vCPUs (Intel Xeon).", "Together these used 13 vCPU-minutes."]}}